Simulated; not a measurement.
{"formula": "SmBiW2O9", "space_group": "Pnma", "property": "relaxed structure and ground state", "method": {"name": "PBEsol", "program": "VASP 6.6.1", "in_general": "The crystal is relaxed with density functional theory in VASP, a plane-wave PAW code, using PBEsol, a GGA functional, with spin. DFT starts from a learned potential's guess (PET-MAD or PET-OMat) where that lies near the starting structure, and from the starting structure too where the guess goes far. A few collinear magnetic orders are tried wherever a moment survives, and the relaxation keeps the starting symmetry unless such an order lowers it. All this is at 0 K, for perfectly ordered crystals, without zero-point energy, spin–orbit coupling, a Hubbard U or long-range dispersion forces. VASP gives the energies, forces and stresses, and our own optimiser moves the atoms and the cell, with the stress corrected for the finite cutoff.", "caveats": ["Sm's empty 4f level may really lie below the conduction band, and narrow the gap.", "Holding 4f in the core can leave false steps in formation energy against La and Lu, which keep it in the valence. We haven't measured them in PBEsol. A frozen 4f shell overstates the lanthanides' contraction. In our r²SCAN tests against measured cells, insulators' volumes were typically 2% too large with Pr or Nd and 1 to 2% too small with Dy to Tm, against 0.5% too large with Y, La or Lu.", "Spin–orbit coupling, which is left out, may narrow this gap. In our tests on 266 insulators with bismuth, pooled over methods from PBE and r²SCAN to hybrids and G₀W₀, it took 0.45 eV off the gap in the median, and up to 1.7.", "Our PAW files hold the 4f electrons of Sm in the core, as those of a trivalent ion, so its 4f moments and levels are left out unless a method treats that shell by name."]}, "notes": ["Sm is calculated as trivalent, with its 4f electrons held in the core, so their moment and levels are left out.", "Holding 4f in the core can leave false steps in formation energy against La and Lu, which keep it in the valence. We haven't measured them in PBEsol. A frozen 4f shell overstates the lanthanides' contraction. In our r²SCAN tests against measured cells, insulators' volumes were typically 2% too large with Pr or Nd and 1 to 2% too small with Dy to Tm, against 0.5% too large with Y, La or Lu. Sm's empty 4f level may really lie below the conduction band, and narrow the gap."], "values": {"volume_Å3_per_atom": 14.02, "density_g_per_cm3": 7.93, "formation_energy_eV_per_atom": -2.362, "band_gap_eV": 2.81, "least_direct_gap_eV": 3.12, "magnetic_order_without_4f_moments": "none"}, "structure": {"cell": {"a": 32.539, "b": 5.666, "c": 3.956}, "sites": [["Sm", "4c", 0.167, 0.25, 0.236], ["Bi", "4c", 0.0268, 0.25, 0.7836], ["W", "4c", 0.2936, 0.25, 0.2977], ["W", "4c", 0.4217, 0.25, 0.7935], ["O", "4c", 0.2397, 0.25, 0.2292], ["O", "4c", 0.2976, 0.25, 0.7505], ["O", "4c", 0.4276, 0.25, 0.2483], ["O", "8d", 0.0287, 0.5205, 0.2399], ["O", "8d", 0.1119, 0.5032, 0.238], ["O", "8d", 0.1791, 0.0254, 0.7332]], "relaxed_in": "PBEsol", "starting_structure": "a measured one from the Crystallography Open Database", "before_relaxation": {"space_group": "Pnma", "cell": {"a": 32.38, "b": 5.664, "c": 3.996}, "sites": [["Sm", "4c", 0.1665, 0.25, 0.236], ["Bi", "4c", 0.0275, 0.25, 0.7956], ["W", "4c", 0.294, 0.25, 0.3001], ["W", "4c", 0.4223, 0.25, 0.7982], ["O", "4c", 0.241, 0.25, 0.225], ["O", "4c", 0.2981, 0.25, 0.74], ["O", "4c", 0.4281, 0.25, 0.238], ["O", "8d", 0.028, 0.5203, 0.2371], ["O", "8d", 0.111, 0.5039, 0.24], ["O", "8d", 0.1787, 0.024, 0.733]]}}, "measured": ["Measured at an unlisted temperature: a = 32.380 Å, b = 5.664 Å and c = 3.996 Å (Li et al., Dalton Transactions, 2011; COD 7016237). The relaxed volume is 0.5% smaller. In the measured cell, the relaxed fractional coordinates put every atom within 0.06 Å of its measured place."], "notes_on_the_results": {"notes": ["Relaxed SmBiW₂O₉: space group Pnma, 52 atoms in the primitive cell, 14.02 Å³ per atom, 7.93 g/cm³", "Neighbours: Sm has 7 O at 2.30 to 2.39 Å [2 more O at 3.06 Å]. Bi has 6 O (2 at 2.23, 2 at 2.37 and 2 at 2.64 Å). W1 has 5 O (4 at 1.77 to 1.81 and 1 at 2.17 Å) [WO₅ trigonal bipyramid]. W2 has 6 O (3 at 1.79 to 1.81 and 3 at 2.08 to 2.17 Å) [WO₆ octahedron, uneven bonds, angles 77 to 103°]. O1 and O5 have 1 W at 1.77 to 1.79 Å and 1 Sm at 2.30 to 2.37 Å. O2 and O3 have 2 W (1 at 1.80 to 1.81 and 1 at 2.17 Å) (169 to 172° apart). O4 has 1 W at 2.08 Å and 3 Bi (1 at 2.23, 1 at 2.37 and 1 at 2.64 Å). O6 has 1 W at 1.81 Å and 2 Sm at 2.38 and 2.39 Å. The shortest Bi–W distance is 3.43 Å, Sm–W 3.56 Å, Bi–Bi 3.74 Å, Sm–Sm 3.96 Å and W–W 3.96 Å.", "DFT ends in this structure both from the starting structure and from a learned potential's guess.", "Formation energy: −2.362 eV per atom, from rhombohedral Sm (space group R-3m), rhombohedral Bi (space group R-3m), bcc W (space group Im-3m) and O₂ molecules.", "Magnetism: no moments survive from a start with parallel spins. Sm's 4f moment is left out, since its 4f electrons are held in the core.", "Band gap (PBEsol): 2.81 eV, indirect, from a point near k = (0, 0.42, 0.5) to Γ. The least direct gap is 3.12 eV, at a point near k = (0, 0.2, 0). Spin–orbit coupling, which is left out, may narrow this gap. In our tests on 266 insulators with bismuth, pooled over methods from PBE and r²SCAN to hybrids and G₀W₀, it took 0.45 eV off the gap in the median, and up to 1.7. Here k is in the reciprocal axes of the conventional cell."]}, "run_times": {"this_calculation": ["The learned potential PET-OMat, first guess at the structure, which DFT may not use (52 atoms): 18 s on 4 vCPUs (AMD EPYC).", "VASP, PBEsol single point, 3 runs (52 atoms): from 8.9 min (36 k-points) to 24 min (18 k-points, spin-polarised, light settings) on 32 vCPUs, summing to 53 min.", "The learned potential PET-OMat, finite-difference Hessian to precondition DFT's relaxation, 2 runs (52 atoms): 15 to 22 s each on 4 vCPUs (AMD EPYC).", "VASP, PBEsol relaxation, 2 runs (52 atoms, 6 steps): 20 min (12 k-points) and 27 min (18 k-points) on 32 vCPUs (Intel Xeon).", "VASP, PBEsol single point with band energies (52 atoms, 20 k-points, bands at 105 k-points): 34 min on 32 vCPUs (Intel Xeon).", "Together these used 71 vCPU-hours."]}}